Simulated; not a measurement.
{"formula": "Mg3Al2Si3O12", "space_group": "Ia-3d", "property": "the electronic and static permittivities, Born charges and optical vibrations at Γ", "method": {"name": "the dielectric response, starting from the crystal as relaxed in HSEsol", "program": "our DFT code", "run_in": "HSEsol", "as_run": ["Our DFT code calculated the response to a field and the vibrations at Γ by perturbation theory in HSEsol, for the relaxed crystal. The force constants come from a coarser k-mesh than usual, and are corrected by the change that r²SCAN shows between the two."], "by_quantity": ["birefringence: HSEsol, of the electrons alone, at long wavelengths; in size", "refractive index: HSEsol, of the electrons alone, at long wavelengths"], "in_general": "Perturbation theory gives the electronic permittivity and, except in most magnets, the Born charges. Where it can't take the ground state's functional, another stands in. Harmonic vibrations give the ions' part. Against measurements, r²SCAN's electronic permittivity was typically 5% off (HSE06's 2%), at worst 31% high or 66% low, and the top frequency 3%. Across 120 crystals, r²SCAN's static permittivity was typically 4% off below 20, and 21% above. Our DFT code gives the electrons' response and force constants. A repeat uses VASP. Our own scripts take slopes where runs give only forces or Berry phases, impose symmetry and sum rules, find the modes, and apply Gonze and Lee's formulas."}, "notes": ["Our DFT code calculated the response to a field and the vibrations at Γ by perturbation theory in HSEsol, for the relaxed crystal. The force constants come from a coarser k-mesh than usual, and are corrected by the change that r²SCAN shows between the two."], "structure": {"cell": {"a": 11.375}, "sites": [["Mg", "24c", 0.125, 0, 0.25], ["Al", "16a", 0, 0, 0], ["Si", "24d", 0.375, 0, 0.25], ["O", "96h", 0.0328, 0.551, 0.3468]], "relaxed_in": "HSEsol", "starting_structure": "a measured one from the Crystallography Open Database"}, "values": {"electronic_permittivity": 2.9, "static_permittivity": 12.7, "refractive_index": 1.702, "birefringence": 0, "lowest_optical_vibration_at_Γ_in_cm⁻¹": 125, "highest_vibration_at_Γ_without_the_longitudinal_shift_in_cm⁻¹": 1088, "highest_vibration_at_Γ_with_the_longitudinal_shift_in_cm⁻¹": 1088}, "notes_on_the_results": {"notes": ["Electronic permittivity ε∞, with the ions held: 2.90. Well below the gap and above the vibrations, the mean gives a refractive index of 1.702.", "Born charges in e, as means over directions: Mg +2.26 (principal values +1.98, +2.40 and +2.40), Al +3.10 (principal values +2.74, +3.28 and +3.28), Si +3.10, O −1.86 (principal values −2.38, −1.62 and −1.57).", "Static permittivity, with the ions free and the cell held: 12.7. Of the 9.76 that the ions add to the mean, 3.18 comes from the vibration at 133 cm⁻¹ (kinetic energy 65% Mg, 18% O and 11% Al), 2.06 from that at 194 cm⁻¹ (80% Mg and 12% O) and 1.35 from that at 339 cm⁻¹ (43% Mg, 41% O and 12% Si). The polar vibrations' mean frequency, weighted by what each adds and taken over inverse squares, is 192 cm⁻¹.", "Optical vibrations at Γ, without the longitudinal shift, run from 125 to 1088 cm⁻¹, and number 237. The lowest one's kinetic energy is 78% Mg and 19% O, and the highest one's 62% O and 37% Si. With the field that a long polar wave brings, the polar vibrations reach 1078 cm⁻¹ at most, so the highest frequency is still the 1088 of one that isn't polar."]}, "run_times": {"this_calculation": ["Our DFT code, HSEsol DFPT Γ-point phonons with their ground state (80 atoms, 2×2×2 k-mesh): 35 min on 32 vCPUs (AMD EPYC).", "Our DFT code, r²SCAN DFPT Γ-point phonons with their ground state, 2 runs (80 atoms): 34 s (2×2×2 k-mesh) and 3.2 min (3×3×3 k-mesh) on 16 vCPUs.", "Our DFT code, HSEsol single point (80 atoms, 2×2×2 k-mesh): 2.0 min on 16 vCPUs (AMD EPYC).", "Our DFT code, HSEsol DFPT permittivity and Born charges with their ground state (80 atoms, 2×2×2 k-mesh): 4.4 min on 32 vCPUs (AMD EPYC).", "Together these used 23 vCPU-hours."]}}